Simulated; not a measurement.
{"formula": "NiCoSe4", "space_group": "P2_1/c", "property": "electric field gradients and quadrupole couplings", "method": {"name": "r²SCAN", "program": "our DFT code", "known_error": "In our tests on 74 crystals, none a known magnet or with a U, 83 quadrupole couplings lay typically 10% from the measured ones, but small ones can be far off, and in four salts with nearly degenerate d orbitals Fe's Mössbauer splittings were mostly 1.6 to 3 times too large."}, "notes": ["The gradients are for atoms at rest. Vzz is the tensor's principal value of largest size. A coupling is the size of eQVzz/h, for the isotope's tabulated quadrupole moment Q (Stone, IAEA, INDC(NDS)-0833, 2021). A site's number counts its element's sites in the structure's order.", "The gradient at Ni is less sure than the known error says. In our repeats of gradients over 0.3 × 10²¹ V/m² that passed our other checks, our DFT code's and VASP's sizes differed by over a quarter at 17 of 48 sites of Ni and 12 of 44 of Ir, against 4% of all others.", "The remaining notes are on the crystal's structure and ground state.", "Without a U, r²SCAN can turn an insulating sulfide or selenide with moments into a metal, as r²SCAN did GaV₄S₈ in our tests, though most such metals had no gap in HSE06 either.", "r²SCAN can give a metal moments that are too large, or that the real one lacks, and can choose the wrong order."], "caution": "Some of these results are doubtful; see the notes after them.", "structure": {"cell": {"a": 5.92, "b": 5.968, "c": 5.984, "beta": 90.38}, "sites": [["Ni", "2a", 0, 0, 0], ["Co", "2d", 0.5, 0, 0.5], ["Se", "4e", 0.1227, 0.1128, 0.3876], ["Se", "4e", 0.3887, 0.6201, 0.3812]], "relaxed_in": "r²SCAN", "starting_structure": "a calculated one from the Materials Project"}, "values": {"sites": {"Ni": {"Vzz_1e21_V_per_m2": -1.47, "asymmetry": 0.41, "isotope": "61Ni", "quadrupole_coupling_size_MHz": 5.77, "highest_NQR_line_MHz": 2.97}, "Co": {"Vzz_1e21_V_per_m2": -2.06, "asymmetry": 0.52, "isotope": "59Co", "quadrupole_coupling_size_MHz": 20.9, "highest_NQR_line_MHz": 4.35}, "Se1": {"Vzz_1e21_V_per_m2": 37.3, "asymmetry": 0.1}, "Se2": {"Vzz_1e21_V_per_m2": 36.4, "asymmetry": 0.02}}}, "ground_state": {"method": "r²SCAN", "program": "our DFT code", "energy_above_hull_meV_per_atom": 12, "magnetic_order": "ferrimagnetic"}, "notes_on_the_results": {"notes": ["By Löwdin's projections, Co's d orbitals hold 7.83 electrons, and dxy + dx²−y² − (dxz + dyz)/2 − dz² is −0.10, with z along the axis of Vzz. These counts move charge from anions to cations, so they compare only between sites with like neighbours, and to about 0.03 electron. A positive imbalance makes Vzz more positive, but uneven p orbitals, which aren't counted, often outweigh it.", "At Ni, Se1 and Se2, a coarser mesh of k-points may change the gradient by up to a quarter, or by 0.04 × 10²¹ V/m² where it is small.", "The gradients are those of the magnetic state, whose order, uneven filling of the orbitals or slight distortion can give a site a gradient or an asymmetry that the structure's symmetry forbids. Where it makes a site's atoms differ, the largest is given. Vzz runs from −2.06 to −1.85 at Co. An NQR line leaves out the hyperfine field of that order, which would split it."]}, "run_times": {"this_property": ["Our DFT code, r²SCAN single point with electric field gradients, 2 runs (12 atoms, spin-polarised): 5.0 min (432 k-points) and 8.0 min (896 k-points) on 16 vCPUs (Intel Xeon).", "Our DFT code, r²SCAN single point (12 atoms, 432 k-points, spin-polarised): 5.5 min on 16 vCPUs (Intel Xeon).", "Together these used 4.9 vCPU-hours."]}}